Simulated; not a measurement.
{"formula": "Ba2SrFe2O6", "space_group": "I4/mmm", "property": "infrared spectrum", "method": {"name": "r²SCAN+U (U = 2.5 eV on Fe), from the harmonic vibrations at Γ and the Born charges, with those charges from Berry phases, and with the electronic permittivity in HSE06", "program": "dft", "known_error": "In our tests of r²SCAN on 200 measured infrared and Raman lines of 41 crystals, half of the frequencies were within 1.6% and nine in ten within 7%, soft ones worst, but no intensity was compared with a measurement; none of those tests was on a magnet."}, "notes": ["In our tests HSE06's electronic permittivity was 5% below the measured one in MnO, and 7 to 25% below PBEsol+U's in four oxides.", "By symmetry, the optical modes are 4A1g + B1g + 5Eg, seen in Raman spectra alone; 4A2u + 5Eu, seen in infrared spectra alone; and B2u, seen in neither.", "Only a few kinds of bond are examined in naming a mode's motion, so it may also stretch others.", "The magnetic order has less symmetry than the atoms, and the modes are averaged over its domains, so any splitting that it causes is left out.", "The lines are at their harmonic, transverse frequencies. Stability away from Γ wasn't calculated. Intensities are areas, averaged over directions and for a mole of the formula as it's written. A relative one has the largest as 100, and is null where symmetry forbids the line. Brackets give the direction of the field that is absorbed. Only the main shares of the kinetic energy are given.", "The remaining notes are on the crystal's structure and ground state.", "In our tests on oxides, the gap in r²SCAN with a U missed measured ones by 0.5 eV on average, and was about as often too wide as too narrow.", "r²SCAN+U can choose the wrong magnetic order, or give one to a crystal that really has none."], "structure": {"cell": {"a": 3.971, "c": 20.779}, "sites": [["Ba", "4e", 0, 0, 0.1789], ["Sr", "2a", 0, 0, 0], ["Fe", "4e", 0, 0, 0.4026], ["O", "4e", 0, 0, 0.3109], ["O", "8g", 0, 0.5, 0.0803]], "relaxed_in": "r²SCAN+U (U = 2.5 eV on Fe)", "starting_structure": "a calculated one from the Open Quantum Materials Database"}, "values": {"infrared_active_lines": 9, "strongest_line_cm-1": 277, "its_intensity_km_per_mol": 4383, "total_intensity_km_per_mol": 8906, "highest_polar_longitudinal_frequency_cm-1": 622, "lines": [{"frequency_cm-1": 69, "symmetry": "Eg", "relative_intensity": null, "raman_active": true, "kinetic_energy": "Ba 71%, Fe 18%"}, {"frequency_cm-1": 108, "symmetry": "Eu (⊥ c)", "relative_intensity": 3, "raman_active": false, "kinetic_energy": "Sr 53%, Ba 39%"}, {"frequency_cm-1": 125, "symmetry": "A1g", "relative_intensity": null, "raman_active": true, "kinetic_energy": "Ba 84%"}, {"frequency_cm-1": 153, "symmetry": "A2u (∥ c)", "relative_intensity": 7, "raman_active": false, "kinetic_energy": "Ba 48%, Fe 25%, O 25%"}, {"frequency_cm-1": 161, "symmetry": "Eg", "relative_intensity": null, "raman_active": true, "kinetic_energy": "Fe 43%, O 29%, Ba 29%"}, {"frequency_cm-1": 180, "symmetry": "Eu (⊥ c)", "relative_intensity": 8, "raman_active": false, "kinetic_energy": "Fe 39%, Sr 27%, O 21%"}, {"frequency_cm-1": 187, "symmetry": "A1g", "relative_intensity": null, "raman_active": true, "kinetic_energy": "Fe 66%, O 19%, Ba 15%"}, {"frequency_cm-1": 196, "symmetry": "A2u (∥ c)", "relative_intensity": 5, "raman_active": false, "kinetic_energy": "Sr 80%"}, {"frequency_cm-1": 226, "symmetry": "B2u", "relative_intensity": null, "raman_active": false, "kinetic_energy": "O 100%"}, {"frequency_cm-1": 250, "symmetry": "Eu (⊥ c)", "relative_intensity": 25, "raman_active": false, "kinetic_energy": "O 83%, Fe 16%"}, {"frequency_cm-1": 256, "symmetry": "Eg", "relative_intensity": null, "raman_active": true, "kinetic_energy": "O 82%, Fe 18%"}, {"frequency_cm-1": 277, "symmetry": "Eu (⊥ c)", "relative_intensity": 100, "raman_active": false, "kinetic_energy": "O 75%, Fe 22%", "motion": "stretches Fe–O"}, {"frequency_cm-1": 282, "symmetry": "Eg", "relative_intensity": null, "raman_active": true, "kinetic_energy": "O 79%, Fe 21%", "motion": "stretches Fe–O"}, {"frequency_cm-1": 283, "symmetry": "B1g", "relative_intensity": null, "raman_active": true, "kinetic_energy": "O 100%"}, {"frequency_cm-1": 378, "symmetry": "A2u (∥ c)", "relative_intensity": 19, "raman_active": false, "kinetic_energy": "O 62%, Fe 36%"}, {"frequency_cm-1": 429, "symmetry": "A1g", "relative_intensity": null, "raman_active": true, "kinetic_energy": "O 94%"}, {"frequency_cm-1": 474, "symmetry": "Eg", "relative_intensity": null, "raman_active": true, "kinetic_energy": "O 99%", "motion": "stretches Fe–O"}, {"frequency_cm-1": 475, "symmetry": "Eu (⊥ c)", "relative_intensity": 22, "raman_active": false, "kinetic_energy": "O 99%", "motion": "stretches Fe–O"}, {"frequency_cm-1": 557, "symmetry": "A2u (∥ c)", "relative_intensity": 14, "raman_active": false, "kinetic_energy": "O 89%", "motion": "stretches Fe–O"}, {"frequency_cm-1": 583, "symmetry": "A1g", "relative_intensity": null, "raman_active": true, "kinetic_energy": "O 81%, Fe 19%", "motion": "stretches Fe–O"}]}, "ground_state": {"method": "r²SCAN+U", "program": "dft", "energy_above_hull_meV_per_atom": 0, "magnetic_order": "antiferromagnetic"}, "notes_on_the_results": {"notes": ["The Born charges, as means over directions and each element's atoms, are 2.62 for Ba, 2.57 for Sr, 3.38 for Fe and −2.43 for O. A line's dipole needn't follow from the mean Born charges, since their principal values run from 2.17 to 3.37 for Sr, from 1.88 to 4.13 for Fe and from −3.72 to −1.72 for O."]}, "run_times": {"this_property": ["r²SCAN+U finite-difference Γ-point phonons with their ground state (22 atoms, 48 k-points, spin-polarised): 7.7 min on 16 vCPUs (Intel Xeon).", "r²SCAN+U single point with Berry-phase polarisation, 15 runs (22 atoms, 5×5×5 k-mesh, spin-polarised): 8 s to 2.0 min each on 16 vCPUs, summing to 12 min.", "HSE06 single point (22 atoms, 24 k-points, spin-polarised): 45 s on 16 vCPUs (Intel Xeon).", "HSE06 DFPT permittivity and Born charges with their ground state (22 atoms, 24 k-points, further k-points of its own for the field's response, spin-polarised): 6.5 min on 32 vCPUs (Intel Xeon).", "Together these used 9.0 vCPU-hours."]}}